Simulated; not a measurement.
{"formula": "K2IBr", "space_group": "Pmmn", "property": "band gap", "method": {"name": "HSE06, without phonons or spin–orbit coupling, but for the values that name the coupling", "program": "dft"}, "notes": ["The change that spin–orbit coupling makes to the gap is from HSE06 made self-consistent with it."], "structure": {"origin_choice": 2, "cell": {"a": 4.77, "b": 6.806, "c": 9.604}, "sites": [["K", "2a", 0.25, 0.25, 0.1115], ["K", "2a", 0.25, 0.25, 0.6414], ["I", "2b", 0.25, 0.75, 0.6261], ["Br", "2b", 0.25, 0.75, 0.1208]], "relaxed_in": "r²SCAN+rVV10", "starting_structure": "a calculated one from the Alexandria database"}, "values": {"band_gap_eV": 4.97, "gap_type": "direct", "valence_top_at": "Γ", "conduction_bottom_at": "Γ", "least_direct_gap_eV": 4.97, "band_gap_with_spin_orbit_eV": 4.7, "least_direct_gap_with_spin_orbit_eV": 4.7}, "ground_state": {"method": "r²SCAN+rVV10", "program": "dft", "energy_above_hull_meV_per_atom": 8, "band_gap_eV": 4.47, "band_gap_with_spin_orbit_eV": 4.22, "magnetic_order": "none"}, "notes_on_the_results": {"on_the_method": {"known_error": "In our tests on ten ionic halides to which it gave 4 to 6 eV, HSE06 was 1.1 to 2.6 eV narrower than the measured band gap."}}, "run_times": {"this_property": ["HSE06 single point with band energies (8 atoms, 16 k-points, bands at 4 k-points): 9 s on 16 vCPUs (Intel Xeon).", "HSE06 single point (8 atoms, 18 k-points): 12 s on 16 vCPUs (Intel Xeon).", "HSE06+SOC single point (8 atoms, 18 k-points): 50 s on 16 vCPUs (Intel Xeon).", "Together these used 19 vCPU-minutes."]}}